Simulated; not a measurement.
{"formula": "EuGaSn", "space_group": "P6_3/mmc", "property": "magnetic ground state among collinear orders", "method": {"name": "r²SCAN", "program": "dft", "known_error": "On compounds whose moments are Eu's in our tests, it told rightly whether a magnet has a net moment or is an antiferromagnet in 40 of 65, gave a net moment to 25 of the 51 antiferromagnets, and gave moments to all 6 that have no magnetic order. Its competing phases and elements may have used one too. Put on one zero, their energies agreed within 0.13 meV per atom in nine of ten, but about one magnetic run in fifty ended in another state."}, "notes": ["The moments are spins alone, and a site's is that within a sphere whose radius is about 0.4 of its atom's shortest bond.", "A label such as Eu1 counts that element's sites, in the structure's order.", "The values with spin–orbit coupling rest on a further run, with no atom moved and the spins started along c. All the others leave it out.", "r²SCAN puts Eu's filled 4f levels too high, which narrows the gap of a compound of divalent Eu or closes it, and its volume can be 5% too small.", "r²SCAN can choose the wrong magnetic order in a metal."], "caution": "Some of these results are doubtful; see the notes after them.", "values": {"magnetic_order": "antiferromagnetic", "kind_of_order_is_decided_in_this_method": false, "net_moment_μB_per_formula_unit": 0.0, "site_moments_μB": {"Eu1": [6.92, -6.92], "Eu2": [6.8, -6.8]}, "with_spin_orbit": {"sizes_of_spin_moments_μB": {"Eu": {"from": 6.76, "to": 6.88}}}, "without_it_on_the_same_k_points": {"sizes_of_spin_moments_μB": {"Eu": {"from": 6.8, "to": 6.92}}}, "list_of_orders": [{"order": "parallel spins", "energy_meV_per_magnetic_atom": 0}, {"order": "the ground state's order (spins opposed in half of the Eu1–Eu2 pairs at 4.52 Å and 2/3 of the Eu1–Eu1 pairs at 4.52 Å)", "energy_meV_per_magnetic_atom": 0.3}, {"order": "spins opposed in none of the Eu1–Eu2 pairs at 4.52 Å and 2/3 of the Eu1–Eu1 pairs at 4.52 Å", "energy_meV_per_magnetic_atom": 0.8}, {"order": "spins opposed in all of the Eu1–Eu2 pairs at 4.52 Å and 2/3 of the Eu1–Eu1 pairs at 4.52 Å", "energy_meV_per_magnetic_atom": 3.5}]}, "structure": {"cell": {"a": 4.517, "c": 18.171}, "sites": [["Eu", "2a", 0, 0, 0], ["Eu", "2b", 0, 0, 0.25], ["Ga", "4f", "1/3", "2/3", 0.1624], ["Sn", "4f", "1/3", "2/3", 0.6155]], "relaxed_in": "r²SCAN", "starting_structure": "a measured one from the Crystallography Open Database"}, "ground_state": {"method": "r²SCAN", "program": "dft", "energy_above_hull_meV_per_atom": 0}, "notes_on_the_results": {"notes": ["By their coarse meshes of k-points, the list's energies can be several meV off.", "The magnetic order is undecided, since the lowest states are too close to rank with confidence. One of them has a net moment of 7.0 μB per formula unit, and the values are for another. Spins are opposed in 2/3 of the Eu1–Eu1 pairs at 4.52 Å and in 2/3 of the Eu2–Eu2 pairs at 4.52 Å. The spins form (102) layers 1.8 Å apart, two up and two down.", "This is the lowest state found from six collinear starts. The list's distances and energies, per Eu, are from rougher runs with fewer k-points, on the structure relaxed from parallel spins. With the two compared states relaxed and with the full k-points, this state lies 0.8 meV per Eu below parallel spins. The list leaves out further states, from +3.3 up.", "By our own fit to the orders' energies, the couplings compete. So a non-collinear order, which this search leaves out, may be lower.", "Spin–orbit coupling takes the ground state's density of states at the Fermi level from 0.22 to 0.34 per eV per atom."]}}